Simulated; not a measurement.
{"material": "amorphous Hf₈₂Zr₁₈ oxide", "family": "optical oxide films and glasses", "design": {"base": "Hf", "second": "Zr", "second_percent": 18, "third": null, "third_percent": 0, "fourth": null, "fourth_percent": 0}, "nominal_atomic_percent": {"Hf": 27.33, "O": 66.67, "Zr": 6.0}, "method": "The learned potential PET-MAD-S 1.6 cooled 6 melts of about 100 atoms (starting temperature 4000 to 4400 K) at 89 to 290 K/ps, with its pressure corrected to DFT's, to 45% of their starting temperature, and then to 300 K in a few ps. r²SCAN+rVV10 then relaxed each glass's atoms and volume at 0 K. Springs kept the hot anions from pairing. So fast a quench leaves more disorder than a real glass has, and the composition may really crystallise or unmix. VASP then calculated the cells in r²SCAN+rVV10 at one k-point, without spin. A cell counts as relaxed if no force is over 0.15 eV/Å. A learned potential proposes how the ions follow a strain or a field, and directions in which it slides are pinned. That can leave one cell's modulus a fifth too high. The moduli are Voigt's averages, an upper bound. Neighbours are counted within 1.32 times the cation's usual distance to its three nearest anions, and their means are over the cations. The mean bond length averages each kind of bond's median. The formation energy is from the elements' crystals and molecules, whose runs had their own cutoff and k-meshes, with no correction. The electrons' responses are plain r²SCAN's. The spectrum is of independent electrons on a finer mesh, with the empty bands raised by HSE06's shift. Tauc's line is fitted where α is 30,000 to 200,000 per cm, and no gap is given where it ends well below the cells' lowest transitions. The index is at 633 nm, from ε∞ in a finite field, with that spectrum's dispersion.", "check_against_measurements": {"summary": "Against measurements on dense films and bulk glasses of oxides and oxynitrides, this method's mean error, and its root-mean-square error in a change, were: density 1% low and 5% (45 cases); Young's modulus 18% low and 21% (29 cases); index 1% high and 3% (34 cases); dielectric constant κ 3% low and 37% (76 cases); Tauc gap 13% low and 23% (31 cases, and 1 with no value). Over amorphous materials of all sorts, they were 1% high and 2% for 50 bond lengths, and 1% high and 13% for 53 coordination numbers. No formation energy or thermal conductivity was compared.", "properties": {"density": {"bar": "met", "least_change_taken_as_resolved": "12%"}, "Young's modulus": {"bar": "missed, with an error in a change of 21% (23% among films), against a bar of 11% and 64% for predicting no change", "least_change_taken_as_resolved": "26%"}, "refractive index": {"bar": "missed, with an error in a change of 4.1% among films, against a bar of 3.5% and 19% for predicting no change", "least_change_taken_as_resolved": "7%"}, "dielectric constant κ": {"bar": "missed, with an error in a change of 37% (45% among films), against a bar of 15% and 90% for predicting no change", "least_change_taken_as_resolved": "57%"}, "Tauc gap": {"bar": "missed, with an error in a change of 23%, against a bar of 9% and 39% for predicting no change", "least_change_taken_as_resolved": "26%"}, "mean bond length": {"bar": "missed, with an error in a change of 2.7% among films, against a bar of 2% and 22% for predicting no change", "least_change_taken_as_resolved": "4%"}, "mean coordination number": {"bar": "missed, with an error in a change of 13% (15% among films), against a bar of 10% and 69% for predicting no change", "least_change_taken_as_resolved": "17%"}}}, "density_g_per_cm3": {"mean": 8.802, "standard_error": 0.074, "cells": 6}, "youngs_modulus_gpa": {"mean": 152.249, "standard_error": 3.208, "cells": 6}, "refractive_index": {"mean": 2.121, "standard_error": 0.005, "cells": 4}, "static_dielectric_constant": {"mean": 21.457, "standard_error": 0.966, "cells": 4}, "tauc_gap_ev": {"mean": 5.258, "standard_error": 0.024, "cells": 4}, "mean_coordination": {"mean": 6.518, "standard_error": 0.066, "cells": 6}, "mean_bond_length_angstrom": {"mean": 2.111, "standard_error": 0.004, "cells": 6}, "formation_energy_ev_per_atom": {"mean": -3.714, "standard_error": 0.006, "cells": 6}, "reuss_lower_bound_on_youngs_modulus_gpa": 136.299, "neighbours": {"Hf": {"O": {"number": 6.503, "median_distance_angstrom": 2.108}}, "O": {"Hf": {"number": 2.663, "median_distance_angstrom": 2.108}, "Zr": {"number": 0.595, "median_distance_angstrom": 2.127}}, "Zr": {"O": {"number": 6.583, "median_distance_angstrom": 2.127}}}, "spectrum": {"note": "Near and below the gap it includes the defect states that so fast a quench leaves.", "photon_energy_ev": [4.3, 4.8, 5.3, 5.8, 6.3, 6.8, 7.3, 7.8, 8.3], "epsilon_2": [0.0, 0.0, 0.046, 0.391, 1.287, 2.705, 4.16, 5.188, 5.573]}, "notes_on_the_results": {"remarks": ["1 of the 6 melts showed Bragg peaks at first, and ended amorphous only when cooled again, faster.", "HSE06's highest filled and lowest empty levels at Γ, which may be a defect's, lie 4.96, 4.94, 5.08, 5.09 eV apart in the cells. It puts the six levels on each side of the gap 1.12 eV further apart, on average, than r²SCAN does.", "Tauc's line is fitted to the cells' mean r²SCAN spectrum of independent electrons, raised by that much, where α is 30,000 to 200,000 cm⁻¹. α first reaches 10,000 cm⁻¹ at 5.45 eV and 100,000 cm⁻¹ at 6.15 eV.", "The cells' own indices are 2.106, 2.122, 2.127, 2.130, and those cells' mean density is 8.793 g/cm³."]}, "run_times": ["melt and quench on the learned potential PET-MAD-S 1.6 (with VASP's single points, to correct its pressure), 6 runs (99 to 102 atoms): 6,757 to 12,767 s each on 4 vCPUs (AMD EPYC).", "r²SCAN+rVV10 relaxation in VASP, 6 runs (99 to 102 atoms): 254 to 816 s each on 16 vCPUs (AMD EPYC, Intel Xeon).", "r²SCAN response to a field in VASP, 4 runs (99 atoms): 890 to 2,218 s each on 16 vCPUs (AMD EPYC, Intel Xeon).", "r²SCAN+rVV10 force constants in VASP, 4 runs (99 atoms): 516 to 883 s each on 16 vCPUs (AMD EPYC).", "r²SCAN+rVV10 elastic constants in VASP, 6 runs (99 to 102 atoms): 787 to 1,489 s each on 16 vCPUs (AMD EPYC, Intel Xeon).", "HSE06 levels in VASP, 4 runs (99 atoms): 215 to 330 s each on 16 vCPUs (AMD EPYC, Intel Xeon).", "r²SCAN optical spectrum in VASP, 4 runs (99 atoms): 540 to 811 s each on 16 vCPUs (AMD EPYC, Intel Xeon)."]}